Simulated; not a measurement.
{"formula": "Ho7Au2Te2", "space_group": "C2/m", "property": "orbital make-up of the electronic states", "method": {"name": "r²SCAN, with Löwdin's projections of the states", "program": "our DFT code", "known_error": "In our tests on 61 crystals, our DFT code and VASP agreed within 0.05 eV on a centre and 1 point on a share nine times in ten, but another choice of orbitals often changes a share by 10 to 60% of itself, and typically moves a centre by 0.1 eV, or by 0.3 for an early metal's d and 0.7 for a metal's p."}, "notes": ["Our DFT code projects the states on free atoms' orbitals, made orthogonal by Löwdin's method, and our own script averages over energy, so counts and shares are approximate.", "A shell's centre is the mean energy of the middle 80% of its filled states, over all its element's atoms, and its marks are the means around their 10% and 90% points. Its count includes its share of the bonds, so a formally empty shell has one too.", "Energies are from the Fermi level, and states are counted down to −12 eV, or −17 for Ho 5d, Te 5s and Te 5p. A shell may have gaps between its marks, so its centre is a mean and needn't be a level. Weight in a distant band can pull a mark far out, and the centre too.", "Densities of states are of both spins, and are converged to about 5%, except beside narrow peaks and in dips. Those at the Fermi level are averaged over about 0.1 eV, so beside a steep edge they take in its tail.", "The rest of the states lies in shells that aren't named, such as most elements' outer s, or in no orbital, as between the atoms. Most metals' empty p shells aren't projected on, so their neighbours' counts and shares take in part of that weight.", "The d shell of Ho is wide enough to take in part of the neighbours' states, so its weight in the filled states and at the Fermi level can be too high.", "These states are calculated without spin–orbit coupling, which would split Au 5d and Te 5p.", "The remaining notes are on the crystal's structure and ground state.", "Ho is calculated as trivalent, with its 4f electrons held in the core, so their moment and levels are left out. Its PAW file is pslibrary's, regenerated with an added f projector that was set by agreement with VASP.", "The ground state's values with spin–orbit coupling are our DFT code's without it, plus the changes that VASP finds in r²SCAN, since our DFT code can't add it with our PAW files that hold 4f electrons in the core.", "r²SCAN can give a metal moments that are too large, or that the real one lacks, and can choose the wrong order."], "caution": "The crystal's structure or ground state is in some doubt; see the notes after the results.", "structure": {"cell": {"a": 18.055, "b": 4.002, "c": 17.096, "beta": 104.32}, "sites": [["Ho", "2a", 0, 0, 0], ["Ho", "2d", 0, 0.5, 0.5], ["Ho", "4i", 0.0004, 0, 0.3328], ["Ho", "4i", 0.1745, 0, 0.5288], ["Ho", "4i", 0.1899, 0, 0.3203], ["Ho", "4i", 0.2211, 0, 0.8068], ["Ho", "4i", 0.3378, 0, 0.0175], ["Ho", "4i", 0.4266, 0, 0.8293], ["Au", "4i", 0.1693, 0, 0.1126], ["Au", "4i", 0.3838, 0, 0.602], ["Te", "4i", 0.0665, 0, 0.8511], ["Te", "4i", 0.3653, 0, 0.3386]], "relaxed_in": "r²SCAN", "starting_structure": "a measured one from the Crystallography Open Database"}, "values": {"filled_shells": {"Ho 5d": {"electrons_per_atom": 2.1, "centre_eV": -2.05, "lower_mark_eV": -5.7, "upper_mark_eV": -0.3}, "Au 5d": {"electrons_per_atom": 9.4, "centre_eV": -5.36, "lower_mark_eV": -5.7, "upper_mark_eV": -4.9}, "Te 5s": {"electrons_per_atom": 1.6, "centre_eV": -12.56, "lower_mark_eV": -12.9, "upper_mark_eV": -11.2}, "Te 5p": {"electrons_per_atom": 4.5, "centre_eV": -4.27, "lower_mark_eV": -5.6, "upper_mark_eV": -2.4}}, "states_at_the_fermi_level_per_eV_per_atom": 0.57, "mean_states_per_eV_per_atom_in_ranges_from_the_fermi_level": {"−1.5 to 0 eV": 0.66, "−0.3 to 0 eV": 0.65, "0 to 0.3 eV": 0.63, "0 to 1.5 eV": 0.88}, "shares_at_the_fermi_level_percent": {"Ho 5d": 82, "Au 5d": 2, "Te 5p": 1, "the rest": 14}, "states_at_the_fermi_level_per_eV_per_atom_of_its_element": {"Ho 5d": 0.74, "Au 5d": 0.067, "Te 5s": 0.009, "Te 5p": 0.046}}, "ground_state": {"method": "r²SCAN", "program": "our DFT code", "energy_above_hull_meV_per_atom": 0, "magnetic_order_without_4f_moments": "ferromagnetic", "kind_of_order_is_decided_in_this_method": false}, "notes_on_the_results": {"notes": ["Within 1.5 eV of the Fermi level the density of states, per eV and atom and averaged over about 0.1 eV, is highest (1.07) at +0.60 eV. Within 1.5 eV of the Fermi level it is lowest (0.39) at the lower end of that range.", "The remaining notes are on the crystal's structure and ground state.", "The magnetic order is undecided, since the lowest states are too close to rank with confidence."]}, "run_times": {"this_property": ["Our DFT code, r²SCAN single point with density of states, with its SCF unconverged (22 atoms, 243 k-points, 1,156-point k-mesh for the density of states, spin-polarised): 15 min on 16 vCPUs (AMD EPYC).", "Our DFT code, r²SCAN single point with density of states (22 atoms, 243 k-points, 1,156-point k-mesh for the density of states, spin-polarised): 15 min on 32 vCPUs (Intel Xeon).", "Together these used 12 vCPU-hours."]}}